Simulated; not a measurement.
{"material": "amorphous SiO₂/largely crystalline HfO₂ with an oxide layer of 50% Mo and 50% Pm", "family": "dipole layers between amorphous silica and largely crystalline hafnia", "design": {"dopant": "Mo", "codopant": "Pm", "share": 50}, "added_cations_1e14_per_cm2": {"Mo": 3.63, "Pm": 3.63}, "method": "Learned potentials made this structure. NEP89 quenched the two films, and PET-MAD relaxed them, and then, with every mass set to 25 u, melted the middle of the stack at 5000 K, held it at 3200 K for 4.5 ps, cooled it to 1400 K in 9 ps and then to 100 K, and relaxed it. r²SCAN in our DFT code at 500 eV (PAW, Γ point, dipole correction) then relaxed it for up to 12 steps, towards 0.12 eV/Å. Atoms tagged 0 stayed where the potentials put them, and those tagged 2 moved as one body. The undoped stacks' and crystalline oxides' values were calculated beforehand in our DFT code, with the same PAW files. A threshold shift is the vacuum step of a blank, which is the same stack with a layer of HfO₂, less this stack's. The learned potential is poor for open 4f shells, so it melted La in place of Pm, and only the DFT relaxation tells the two apart. There Pm is trivalent, with its 4f electrons held in the core, so their levels are left out of the gap.", "check_against_measurements": "This method missed its check: for six elements, differences between mean shifts were 0.32 V off, where 0.25 was allowed and predicting no change gives 0.44. That supports a large change's direction, and not its size. The other quantities are unchecked. No measured shift was compared for Mo. No measured shift was compared for Pm.", "limits": "There is no silicon channel, gate metal or fixed charge, and the layer was put at the interface by hand. The potentials have no explicit long-range electrostatics. PET-MAD's energies favour large dipoles more than r²SCAN's do, so it probably exaggerates differences between layers. The slab's free faces can set its gap. The melt's height is fixed by an assumed volume for each oxide, which the added thickness mostly repeats.", "note": "This is one small glass. Its step scatters from glass to glass by 0.6 to 1.2 V, depending on the layer, so only the mean of many is a prediction. A state's shares are as our DFT code divides it among the atoms, and another division would give other shares.", "caution": "Some of these results are doubtful; see the notes after them.", "zero_of_the_shifts": "The blank only adds HfO₂ to HfO₂, which should shift nothing, yet its vacuum step lies 0.26 ± 0.05 V from that of the stack with no layer, for an unknown cause. So the zero of these shifts is unsure by about that much, and those from the blank were mostly more negative than the measured ones.", "threshold_shift_of_all_cells_V": {"mean": -0.366, "standard_error": 0.074, "cells": 124, "mean_from_the_stack_with_no_layer": -0.095}, "r2SCAN": {"vacuum_step_hafnia_less_silica_eV": -0.645, "slab_gap_eV": 2.62, "highest_filled_state_shares": {"Si": 0.0, "O": 0.95, "Hf": 0.04, "Pm": 0.0, "Mo": 0.0}, "lowest_empty_state_shares": {"Si": 0.01, "O": 0.4, "Hf": 0.01, "Pm": 0.01, "Mo": 0.57}, "threshold_shift_V": -0.96, "largest_force_left_eV_per_angstrom": 0.104, "dopants": {"Mo": {"effective_coordination_number": 3.83, "oxygen_bond_angstrom": 1.773, "share_of_its_oxygens_on_Si": 0.19, "share_of_its_oxygens_on_Hf": 0.38}, "Pm": {"effective_coordination_number": 4.93, "oxygen_bond_angstrom": 2.326, "share_of_its_oxygens_on_Si": 0.12, "share_of_its_oxygens_on_Hf": 0.53}}, "Si_O_Si_bridges": 45, "oxygens_on_one_Si": 6, "O_O_bonds": 0}, "structure_from_the_learned_potentials": {"cell_angstrom": [10.5, 10.5, 30.0], "elements": "Si Si O O Si O O Si O Si Si Si O O O O Si Si O O O O Si O O O O O Si O Si O O O O O Si O Si O Si O O O O O O O O O Si O Si Si Si Si O Si O O O O O Si Si O O O O O O Si O Hf O Hf O O O O O O O O O Hf O Hf Hf O O O O O O Hf Hf O Hf Hf O O O O O O Hf Hf O Hf Hf Hf O O Hf O Hf O O Hf O Hf O O Hf Hf O Hf O O O O O O Hf O O O O Hf O Hf O O Pm O O O O O Pm O O O Pm O O O Mo Pm O Mo O O O O Mo Mo O O", "tags": "01100001000110100010110101011010010101101011100000010111000111101101010122212111112121121221121211112112222111212221222222221211222111221122111111111111111111111111111111", "positions_angstrom": [[4.136, 7.156, 6.247], [8.247, 9.969, 12.469], [7.826, 2.437, 10.882], [8.192, 3.64, 8.565], [0.783, 10.255, 5.899], [3.46, 0.611, 8.931], [5.888, 6.121, 8.465], [3.788, 6.307, 11.47], [10.328, 5.417, 7.843], [1.398, 2.364, 6.392], [1.23, 7.497, 5.818], [6.646, 8.528, 14.368], [1.545, 4.855, 14.949], [1.045, 3.868, 5.968], [3.417, 2.643, 10.43], [9.166, 0.664, 8.764], [3.33, 0.616, 7.323], [4.938, 7.411, 8.862], [5.185, 9.106, 14.101], [4.761, 0.127, 6.784], [7.102, 0.626, 12.591], [6.782, 6.94, 14.833], [5.347, 4.935, 7.443], [3.286, 0.222, 11.619], [4.253, 4.158, 8.352], [7.607, 8.616, 13.04], [7.31, 9.97, 7.0], [0.998, 6.358, 10.003], [10.241, 9.225, 10.29], [4.71, 5.647, 6.127], [8.859, 3.313, 10.014], [0.608, 2.029, 7.773], [0.932, 1.259, 5.263], [0.727, 10.459, 9.796], [3.703, 7.352, 7.805], [3.209, 5.115, 10.573], [5.804, 9.42, 7.068], [5.66, 4.25, 10.572], [9.116, 5.059, 12.388], [8.168, 1.87, 6.618], [0.095, 1.296, 9.119], [9.794, 10.191, 6.495], [4.876, 5.695, 12.545], [5.514, 1.229, 10.609], [2.45, 6.919, 12.205], [0.265, 6.257, 5.374], [1.03, 7.616, 7.447], [5.348, 8.243, 6.0], [2.071, 10.156, 6.917], [5.714, 8.797, 8.572], [7.937, 3.423, 6.991], [10.287, 2.524, 10.099], [8.584, 0.428, 7.242], [3.88, 1.079, 10.43], [4.151, 3.978, 9.948], [0.923, 6.937, 11.53], [6.418, 3.913, 6.815], [10.377, 4.962, 6.281], [2.784, 7.264, 5.39], [4.484, 7.37, 10.437], [0.645, 8.537, 11.466], [9.207, 4.655, 10.816], [7.473, 5.283, 12.503], [0.256, 6.779, 8.612], [6.561, 1.852, 11.66], [8.885, 9.762, 11.018], [2.973, 2.084, 6.694], [9.827, 8.05, 9.215], [0.846, 8.879, 5.047], [10.22, 6.291, 12.41], [8.918, 4.305, 6.036], [6.045, 4.601, 12.139], [3.487, 0.298, 24.888], [10.106, 7.296, 23.425], [5.973, 2.046, 23.125], [8.548, 5.736, 20.811], [5.97, 5.545, 23.132], [7.031, 5.452, 19.625], [9.853, 2.014, 19.315], [6.951, 2.304, 19.79], [3.38, 8.66, 16.615], [9.905, 7.404, 21.083], [0.721, 9.044, 23.133], [1.836, 5.383, 19.162], [0.719, 5.547, 23.138], [0.78, 7.083, 19.415], [7.107, 8.9, 19.184], [2.194, 2.047, 24.517], [5.823, 0.336, 19.627], [8.735, 3.795, 24.893], [8.696, 2.051, 22.929], [6.596, 0.447, 17.655], [9.898, 0.244, 21.259], [3.449, 2.053, 22.933], [4.588, 7.274, 21.335], [10.106, 3.796, 23.422], [3.235, 2.095, 20.78], [6.014, 3.03, 12.715], [0.704, 0.4, 19.421], [8.544, 1.894, 20.833], [5.971, 9.045, 23.13], [9.553, 9.582, 18.984], [9.528, 3.811, 21.19], [3.447, 9.044, 22.936], [3.484, 3.796, 24.891], [8.693, 5.545, 22.937], [2.192, 5.545, 24.522], [3.175, 9.04, 20.804], [0.858, 7.503, 17.371], [5.819, 7.224, 19.72], [2.192, 9.044, 24.52], [8.52, 9.072, 20.786], [8.735, 0.298, 24.883], [8.734, 7.296, 24.895], [7.441, 9.044, 24.518], [7.344, 7.405, 21.154], [10.109, 0.296, 23.416], [6.294, 3.795, 24.943], [3.444, 5.545, 22.935], [7.443, 2.047, 24.514], [3.484, 7.295, 24.89], [4.859, 0.296, 23.419], [6.296, 0.298, 24.943], [1.044, 3.794, 24.949], [3.212, 5.442, 20.8], [7.441, 5.544, 24.52], [1.846, 2.252, 19.042], [0.507, 3.799, 19.54], [1.046, 0.297, 24.943], [1.044, 7.298, 24.953], [6.293, 7.296, 24.945], [8.062, 1.991, 14.996], [4.626, 9.055, 19.431], [1.872, 3.753, 21.071], [4.856, 3.796, 23.418], [8.695, 9.042, 22.935], [4.571, 0.338, 21.328], [4.667, 2.816, 16.583], [0.721, 2.048, 23.13], [4.856, 7.294, 23.419], [9.469, 10.489, 13.466], [8.057, 9.547, 17.509], [5.991, 6.9, 17.481], [9.84, 5.557, 19.279], [2.995, 9.638, 13.559], [4.45, 5.737, 19.274], [9.51, 0.22, 16.516], [1.701, 8.99, 19.25], [4.488, 3.763, 21.214], [0.373, 2.163, 14.937], [2.473, 2.315, 16.62], [8.521, 7.521, 17.254], [4.412, 1.741, 19.174], [7.315, 9.451, 15.535], [5.648, 3.786, 18.581], [7.363, 4.665, 16.758], [9.478, 5.866, 15.554], [7.331, 0.184, 21.04], [1.721, 8.984, 16.815], [5.638, 1.085, 15.493], [9.573, 4.051, 13.571], [10.439, 4.44, 15.345], [1.48, 0.243, 17.434], [2.074, 0.355, 20.902], [0.181, 3.746, 17.008], [2.111, 7.219, 20.958], [9.499, 1.06, 14.974], [7.349, 6.385, 16.51], [1.164, 9.214, 15.15], [3.418, 0.832, 15.034]]}, "structure_after_r2SCAN": {"cell_angstrom": [10.5, 10.5, 30.0], "elements": "Si Si O O Si O O Si O Si Si Si O O O O Si Si O O O O Si O O O O O Si O Si O O O O O Si O Si O Si O O O O O O O O O Si O Si Si Si Si O Si O O O O O Si Si O O O O O O Si O Hf O Hf O O O O O O O O O Hf O Hf Hf O O O O O O Hf Hf O Hf Hf O O O O O O Hf Hf O Hf Hf Hf O O Hf O Hf O O Hf O Hf O O Hf Hf O Hf O O O O O O Hf O O O O Hf O Hf O O Pm O O O O O Pm O O O Pm O O O Mo Pm O Mo O O O O Mo Mo O O", "tags": "01100001000110100010110101011010010101101011100000010111000111101101010122212111112121121221121211112112222111212221222222221211222111221122111111111111111111111111111111", "positions_angstrom": [[4.136, 7.156, 6.247], [8.174, 9.966, 12.329], [7.833, 2.48, 10.899], [8.192, 3.64, 8.565], [0.783, 10.255, 5.899], [3.46, 0.611, 8.931], [5.888, 6.121, 8.465], [3.797, 6.35, 11.488], [10.328, 5.417, 7.843], [1.398, 2.364, 6.392], [1.23, 7.497, 5.818], [6.408, 8.41, 14.004], [1.379, 5.134, 14.788], [1.045, 3.868, 5.968], [3.363, 2.67, 10.412], [9.166, 0.664, 8.764], [3.33, 0.616, 7.323], [4.938, 7.411, 8.862], [4.937, 8.607, 13.469], [4.761, 0.127, 6.784], [7.005, 0.601, 12.496], [6.67, 6.852, 14.525], [5.347, 4.935, 7.443], [3.275, 0.271, 11.62], [4.253, 4.158, 8.352], [7.564, 8.585, 12.844], [7.31, 9.97, 7.0], [1.021, 6.386, 9.988], [10.209, 9.224, 10.238], [4.71, 5.647, 6.127], [8.87, 3.324, 10.001], [0.608, 2.029, 7.773], [0.932, 1.259, 5.263], [0.724, 10.444, 9.754], [3.703, 7.352, 7.805], [3.224, 5.162, 10.567], [5.804, 9.42, 7.068], [5.65, 4.215, 10.561], [9.124, 5.077, 12.277], [8.168, 1.87, 6.618], [0.095, 1.296, 9.118], [9.794, 10.191, 6.495], [4.866, 5.662, 12.533], [5.491, 1.305, 10.528], [2.439, 6.963, 12.184], [0.265, 6.257, 5.374], [1.03, 7.616, 7.447], [5.348, 8.243, 6.0], [2.071, 10.156, 6.917], [5.714, 8.797, 8.572], [7.937, 3.423, 6.991], [10.285, 2.519, 10.104], [8.584, 0.428, 7.242], [3.853, 1.112, 10.424], [4.127, 3.994, 9.95], [0.922, 6.975, 11.512], [6.418, 3.913, 6.815], [10.377, 4.962, 6.281], [2.784, 7.264, 5.39], [4.506, 7.383, 10.433], [0.598, 8.561, 11.434], [9.216, 4.718, 10.701], [7.482, 5.238, 12.429], [0.256, 6.779, 8.612], [6.535, 1.874, 11.602], [8.818, 9.766, 10.878], [2.973, 2.084, 6.694], [9.802, 8.031, 9.179], [0.846, 8.879, 5.047], [10.201, 6.319, 12.361], [8.918, 4.305, 6.036], [6.033, 4.593, 12.116], [3.038, 0.414, 24.411], [9.658, 7.411, 22.948], [5.524, 2.162, 22.648], [8.141, 5.842, 20.348], [5.522, 5.661, 22.655], [6.614, 5.569, 19.188], [9.424, 2.085, 18.829], [6.488, 2.434, 19.395], [3.07, 8.62, 16.153], [9.473, 7.502, 20.633], [0.273, 9.16, 22.656], [1.404, 5.512, 18.71], [0.271, 5.662, 22.661], [0.333, 7.194, 18.946], [6.663, 9.037, 18.704], [1.745, 2.162, 24.04], [5.424, 0.462, 19.129], [8.287, 3.91, 24.416], [8.248, 2.167, 22.452], [6.385, 0.664, 17.225], [9.47, 0.358, 20.794], [3.001, 2.169, 22.456], [4.152, 7.406, 20.853], [9.658, 3.912, 22.945], [2.815, 2.197, 20.305], [5.984, 3.013, 12.717], [0.293, 0.481, 18.983], [8.122, 2.01, 20.359], [5.523, 9.161, 22.652], [9.181, 9.591, 18.578], [9.103, 3.914, 20.708], [2.999, 9.16, 22.459], [3.036, 3.911, 24.414], [8.245, 5.661, 22.46], [1.744, 5.66, 24.044], [2.763, 9.129, 20.329], [0.505, 7.59, 16.885], [5.393, 7.34, 19.246], [1.744, 9.16, 24.043], [8.088, 9.174, 20.328], [8.287, 0.414, 24.406], [8.285, 7.411, 24.418], [6.993, 9.16, 24.04], [6.911, 7.521, 20.671], [9.661, 0.412, 22.939], [5.846, 3.91, 24.466], [2.996, 5.661, 22.458], [6.995, 2.162, 24.036], [3.036, 7.411, 24.413], [4.411, 0.412, 22.942], [5.848, 0.413, 24.466], [0.596, 3.91, 24.472], [2.763, 5.557, 20.325], [6.993, 5.66, 24.043], [1.435, 2.303, 18.666], [0.095, 3.894, 19.04], [0.598, 0.412, 24.466], [0.595, 7.414, 24.476], [5.845, 7.412, 24.468], [8.169, 2.088, 14.773], [4.204, 9.182, 18.948], [1.459, 3.866, 20.599], [4.407, 3.911, 22.94], [8.247, 9.158, 22.458], [4.162, 0.495, 20.82], [4.541, 3.139, 16.218], [0.273, 2.163, 22.652], [4.408, 7.409, 22.942], [9.414, 10.563, 13.235], [7.684, 9.599, 17.067], [5.635, 6.952, 17.048], [9.41, 5.655, 18.805], [3.013, 9.69, 13.546], [4.028, 5.845, 18.816], [9.312, 0.111, 16.189], [1.327, 9.06, 18.748], [4.073, 3.86, 20.7], [0.495, 2.135, 14.807], [2.488, 2.234, 16.485], [8.196, 7.558, 16.963], [3.954, 1.858, 18.584], [6.819, 9.448, 15.192], [5.272, 3.95, 18.264], [7.053, 4.642, 16.558], [9.227, 5.772, 15.363], [6.91, 0.294, 20.543], [1.446, 9.055, 16.444], [5.68, 1.591, 15.204], [9.632, 3.989, 13.357], [10.354, 4.483, 15.143], [1.292, 0.321, 17.072], [1.655, 0.423, 20.453], [0.104, 3.762, 16.798], [1.665, 7.334, 20.494], [9.564, 1.09, 14.748], [7.069, 6.361, 16.245], [0.964, 9.488, 14.77], [3.6, 0.836, 14.935]]}, "notes_on_the_results": {"known_limit": "Where our DFT code holds a lanthanide's 4f shell in the core, it uses pslibrary's PAW files with an added f projector. That projector was set by agreement with VASP, so a repeat in VASP isn't wholly independent. "}, "run_times": ["melt and quench of 2 cells with the learned potential PET-MAD, 64 runs (170 atoms): 2,472 to 7,018 s each on 4 vCPUs (AMD EPYC, Intel Xeon).", "r²SCAN relaxation in our DFT code, 126 runs (170 atoms): 130 to 1,284 s each on 16 vCPUs (AMD EPYC, Intel Xeon).", "HSE06 single point in our DFT code, 4 runs (170 atoms): 498 to 1,972 s each on 16 vCPUs (AMD EPYC, Intel Xeon)."]}